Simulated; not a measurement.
{"formula": "Ca2AlF7", "space_group": "Pnma", "property": "relaxed structure and formation energy", "method": {"name": "r²SCAN", "program": "dft", "known_error": "On oxides and halides in our tests, it missed measured formation enthalpies by 0.07 eV per atom and volumes by 1% on average. Its competing phases and elements may have used any of our builds. Put on one zero, their energies agreed within 0.13 meV per atom in nine of ten, but about one magnetic run in fifty ended in another state."}, "notes": ["A learned potential took the relaxation's first steps, and DFT finished it. No distortion of lower symmetry was looked for, except any that an order of spins or orbitals brings, so the crystal may be unstable against one.", "The hull is built from a list of measured and predicted phases of these elements, in the same method. Most of those were relaxed by a learned potential and then loosely by DFT, which in a few left the potential's cell as it was.", "A label such as Ca1 counts that element's sites, in the structure's order.", "The formation energy is relative to fcc Ca, fcc Al and F₂ molecules.", "Our list of phases has no other structure of this formula, so none was compared.", "The gap of a halide in r²SCAN is typically 25 to 35% too narrow, by our tests."], "values": {"formation_energy_eV_per_atom": -4.094, "energy_above_hull_meV_per_atom": 1, "cohesive_energy_eV_per_atom": 5.48, "band_gap_eV": 8.17, "gap_is_direct": true, "least_direct_gap_eV": 8.17, "density_g_per_cm3": 3.12, "volume_Å3_per_atom": 12.77, "magnetic_order": "none", "dimensions_of_bonding": 3, "is_polar": false, "nearest_neighbours_Å": {"Al–F": 1.78, "Ca–F": 2.24}, "neighbours": {"Ca1": "7 F at 2.24 to 2.38 Å [distorted CaF₇ pentagonal bipyramid]", "Ca2": "8 F (7 at 2.25 to 2.40 and 1 at 3.00 Å) [distorted CaF₈ triangular dodecahedron]", "Al": "6 F (1 at 1.78, 3 at 1.81 and 2 at 1.82 Å) [AlF₆ octahedron, angles 85 to 94°]", "F1, F4 and F5": "1 Al at 1.81 to 1.82 Å and 2 Ca at 2.31 to 2.40 Å", "F2": "1 Al at 1.78 Å and 2 Ca at 2.25 and 3.00 Å", "F3": "3 Ca (1 at 2.24, 1 at 2.26 and 1 at 2.30 Å)"}, "shortest_distances_of_other_pairs_Å": {"Ca–Al": 3.21, "Ca–Ca": 3.61}, "lowest_mixture_of_other_formulas": [{"formula": "CaF2", "space_group": "Fm-3m", "share_of_atoms": 0.6, "formation_energy_eV_per_atom": -4.245, "structure_is_from": "the Materials Project"}, {"formula": "AlF3", "space_group": "R-3c", "share_of_atoms": 0.4, "formation_energy_eV_per_atom": -3.87, "structure_is_from": "the Materials Project"}], "energy_above_that_mixture_meV_per_atom": 1}, "measured": ["Measured at an unlisted temperature: a = 7.685 Å, b = 6.998 Å and c = 9.549 Å (Zeitschrift für Kristallographie 153, 317, 1980; COD 8103539). The relaxed volume is 0.5% smaller. In the measured cell, the relaxed fractional coordinates put every atom within 0.03 Å of its measured place.", "Measured: volume 12.84 Å³/atom (diffraction)."], "structure": {"cell": {"a": 7.677, "b": 6.987, "c": 9.525}, "sites": [["Ca", "4c", 0.1161, 0.25, 0.2415], ["Ca", "4c", 0.3044, 0.25, 0.8936], ["Al", "4c", 0.3118, 0.25, 0.5564], ["F", "4c", 0.0331, 0.25, 0.0088], ["F", "4c", 0.0967, 0.25, 0.6263], ["F", "4c", 0.374, 0.25, 0.1281], ["F", "8d", 0.1294, 0.5712, 0.1853], ["F", "8d", 0.2485, 0.5736, 0.9246]], "relaxed_in": "r²SCAN", "before_relaxation": {"source": "a measured one from the Crystallography Open Database", "space_group": "Pnma", "cell": {"a": 7.685, "b": 6.998, "c": 9.549}, "sites": [["Ca", "4c", 0.1137, 0.25, 0.241], ["Ca", "4c", 0.3032, 0.25, 0.8947], ["Al", "4c", 0.3103, 0.25, 0.5565], ["F", "4c", 0.0296, 0.25, 0.0083], ["F", "4c", 0.0965, 0.25, 0.6265], ["F", "4c", 0.3726, 0.25, 0.1295], ["F", "8d", 0.1307, 0.5719, 0.1848], ["F", "8d", 0.2497, 0.5748, 0.9254]]}}, "notes_on_the_results": {"notes": ["Through its 7 F, Ca1 shares edges with 3 Ca and 1 Al, and corners with 3 Ca and 3 Al. Through its 8 F, Ca2 shares a face with 1 Al, edges with 3 Ca, and corners with 3 Ca and 4 Al. Through its 6 F, Al shares a face with 1 Ca, an edge with 1 Ca, and corners with 7 Ca.", "The relaxed crystal is itself among the listed phases, one from the Materials Project, and the Materials Project or the COD lists a sample in its space group.", "No moments survive from a start with parallel spins.", "The band gap is direct, at Γ."]}, "run_times": {"relaxation_and_ground_state": ["The learned potential PET-MAD, first guess at the structure, which DFT may not use (40 atoms): 13 s on 4 vCPUs (AMD EPYC).", "r²SCAN single point, 2 runs (40 atoms): 13 s (72 k-points) and 16 s (24 k-points, spin-polarised) on 16 vCPUs (AMD EPYC).", "r²SCAN relaxation (40 atoms, 24 k-points, 4 steps): 13 s on 16 vCPUs (AMD EPYC).", "r²SCAN single point with band energies (40 atoms, 24 k-points, bands at 57 k-points): 22 s on 16 vCPUs (AMD EPYC).", "r²SCAN single point with band energies (40 atoms, 24 k-points, bands at 4 k-points): 28 s on 4 vCPUs (AMD EPYC).", "Together these used 20 vCPU-minutes."]}}